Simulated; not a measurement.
{"formula": "Pb2ZrTiO6", "space_group": "Cm", "property": "Seebeck coefficient against doping and temperature", "of": {"carriers": "electrons"}, "method": {"name": "Boltzmann equation at a constant relaxation time, on r²SCAN's bands with spin–orbit coupling", "program": "The DFT code and BoltzTraP2 26.3.1"}, "notes": ["BoltzTraP2 interpolated the bands from 489 k-points that symmetry leaves distinct, and misses further points near the edges by about 1 meV.", "Each mass is that of one parabolic band with as many electrons and the same conductivity or Seebeck coefficient.", "The values without an axis are for grains of all orientations side by side. In so low a symmetry the axes are the conductivity's principal ones, which are found anew at each doping and temperature.", "While one sign of carrier conducts, the coefficient depends on how the relaxation time changes with energy, and not on its length. The second set of values has scattering in proportion to the density of states, which in doped crystals missed measurements by more, nearly always falling short, and sometimes had the wrong sign.", "Doping only moves the Fermi level in the static crystal's bands, which is crude at 10²¹ per cm³. Phonon drag and polarons are left out, and whether the crystal can be so doped or so heated isn't calculated.", "The remaining notes are on the crystal's structure and ground state.", "In a wide-gap oxide of Ti, V, Nb, Ta, Mo or W, the gap in r²SCAN is typically 0 to 15% below the measured edge of absorption, by our tests.", "With spin–orbit coupling a gap in r²SCAN is usually too narrow, so it needn't be nearer the real one than the gap without."], "caution": "Some of these results are doubtful; see the notes after them.", "structure": {"cell": {"a": 5.962, "b": 5.804, "c": 7.983, "beta": 90.44}, "sites": [["Pb", "2a", 0, 0, 0], ["Pb", "2a", 0.001, 0, 0.5207], ["Zr", "2a", 0.4454, 0, 0.2727], ["Ti", "2a", 0.4693, 0, 0.7731], ["O", "2a", 0.3984, 0, 0.0136], ["O", "2a", 0.4001, 0, 0.5399], ["O", "4b", 0.1559, 0.2506, 0.7797], ["O", "4b", 0.1641, 0.2363, 0.2844]], "relaxed_in": "r²SCAN", "starting_structure": "a calculated one from the Materials Project"}, "values": {"net_doping_per_cm3": [1e+18, 1e+19, 1e+20, 1e+21], "seebeck_coefficient_microvolt_per_K": {"300 K": [-510, -317, -156, -70], "600 K": [-653, -456, -269, -129], "900 K": [-738, -540, -346, -174]}, "seebeck_coefficient_with_scattering_by_density_of_states_microvolt_per_K": {"300 K": [-421, -228, -74, 26], "600 K": [-540, -343, -157, -13], "900 K": [-622, -424, -230, -60]}, "seebeck_coefficient_by_axis_microvolt_per_K": {"best conducting": {"300 K": [-494, -300, -136, -78], "600 K": [-620, -423, -237, -136], "900 K": [-710, -512, -319, -177]}, "second": {"300 K": [-524, -330, -168, -47], "600 K": [-668, -471, -283, -108], "900 K": [-747, -549, -354, -161]}, "third": {"300 K": [-542, -350, -190, -88], "600 K": [-695, -498, -308, -145], "900 K": [-767, -569, -373, -184]}}, "conductivity_over_relaxation_time_1e18_per_ohm_m_s": {"300 K": [0.034, 0.34, 3.2, 21], "600 K": [0.025, 0.25, 2.3, 17], "900 K": [0.017, 0.17, 1.6, 13]}, "conductivity_over_relaxation_time_by_axis_1e18_per_ohm_m_s": {"best conducting": {"300 K": [0.055, 0.54, 4.7, 24], "600 K": [0.033, 0.33, 3.0, 19], "900 K": [0.019, 0.19, 1.8, 15]}, "second": {"300 K": [0.031, 0.31, 3.1, 21], "600 K": [0.026, 0.26, 2.5, 17], "900 K": [0.018, 0.18, 1.8, 13]}, "third": {"300 K": [0.016, 0.16, 1.7, 17], "600 K": [0.016, 0.16, 1.6, 14], "900 K": [0.013, 0.12, 1.2, 11]}}, "fermi_level_above_the_conduction_band_bottom_eV": {"300 K": [-0.08, -0.02, 0.06, 0.2], "600 K": [-0.25, -0.13, 0.0, 0.16], "900 K": [-0.46, -0.28, -0.1, 0.1]}, "conductivity_mass_in_electron_masses": {"300 K": [0.83, 0.83, 0.88, 1.4], "600 K": [1.1, 1.1, 1.2, 1.7], "900 K": [1.7, 1.7, 1.8, 2.2]}, "seebeck_mass_in_electron_masses": {"300 K": [1.1, 1.2, 1.4, 2.4], "600 K": [1.7, 1.7, 1.8, 2.5], "900 K": [2.2, 2.2, 2.3, 2.5]}, "highest_power_factor_over_relaxation_time_1e10_W_per_m_K2_s": {"300 K": 10, "600 K": 28, "900 K": 39}, "doping_at_that_power_factor_per_cm3": {"300 K": 1e+21, "600 K": 1e+21, "900 K": 1e+21}, "seebeck_coefficient_at_that_power_factor_microvolt_per_K": {"300 K": -70, "600 K": -131, "900 K": -174}, "with_a_coefficient_of_at_least_100_microvolt_per_K": {"highest_power_factor_over_relaxation_time_1e10_W_per_m_K2_s": {"300 K": 8.8}, "doping_at_that_power_factor_per_cm3": {"300 K": 3e+20}, "seebeck_coefficient_at_that_power_factor_microvolt_per_K": {"300 K": -101}}, "gap_of_these_bands_eV": 3.0}, "ground_state": {"method": "r²SCAN", "program": "dft", "energy_above_hull_meV_per_atom": 29, "magnetic_order": "none"}, "notes_on_the_results": {"notes": ["The bands have a gap of 3.00 eV, against a gap of 3.21 eV without spin–orbit coupling.", "Within 0.3 eV of their bottom, the conduction bands have minima at Γ (one valley), at the zone-boundary point k = (0.5, 0.5, 0) (one valley, 0.06 eV higher), at the zone-boundary point k = (0.5, 0.5, 0) (one valley, 0.06 eV higher), at a point near k = (0.5, 0, 0.48) (2 valleys, with one spin, 0.19 eV higher) and further off at other points. Here k is in the reciprocal axes of the conventional cell. Valleys with a barrier of under 15 meV between them count as one. Where the coupling parts the spins, a valley that is named for a point may lie beside it.", "The highest power factor is sought among the dopings of 10¹⁷ to 10²¹ per cm³ that give the coefficient the carriers' own sign, and leave the Fermi level within 0.5 eV of the gap. At 300 and 900 K it is still rising at one of those limits. At 300 K its coefficient is under 100 μV/K in size, so the carriers' own conduction of heat would leave a poor thermoelectric.", "The remaining notes are on the crystal's structure and ground state.", "The crystal's relaxation began in space group P1 with 10 atoms in the primitive cell, and ended within 0.03 Å of the higher symmetry of space group Cm.", "Another structure of this formula, one from the Materials Project in space group P4mm, lies 8 meV per atom below the crystal."], "on_the_method": {"known_error": "In our only tests with gaps over 1 eV in r²SCAN, on three oxides and TiCoSb, whose gaps reach 2.2 eV, it fell short of all 14 measured coefficients, typically by a third."}}, "run_times": {"this_property": ["r²SCAN+SOC single point with band energies, 3 runs (10 atoms, 64 k-points): from 43 s (bands at 179 k-points) to 45 s (bands at 192 k-points) on 16 vCPUs (AMD EPYC), summing to 2.2 min.", "BoltzTraP2, band interpolation and Boltzmann transport (10 atoms, 18 bands, 489 irreducible k-points): 17 s on 4 vCPUs (Intel Xeon).", "BoltzTraP2, band interpolation and search for valleys (10 atoms, 18 bands, 489 irreducible k-points): 9 s on 4 vCPUs (Intel Xeon).", "Together these used 37 vCPU-minutes."]}}